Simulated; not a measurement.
{"material": "amorphous Sc₀.₇Zn₀.₃O₁.₃₅ on monolayer WS₂", "family": "amorphous insulators on monolayer channels", "design": {"channel": "WS2", "host": "Sc", "guest": "Zn", "share": 0.3, "nitrogen": 0}, "what": "one cell of amorphous Sc₀.₇Zn₀.₃O₁.₃₅", "formula": "Sc34Zn15O66", "method": "Quenched from the melt with the learned potential PET-MAD, which also gave the vibrations, and relaxed with its cell in r²SCAN (our DFT code). The gap with vibrations is from one snapshot, so its difference from the gap at rest is noisy. A gap is at Γ. It passes over one filled level for every 20 anions, and up to as many empty ones that are spread over fewer than ten atoms. Our DFT code is version 0.2.0, and VASP is version 6.6.1, in our patched build r10. PET-MAD gives forces in two ways, as the gradient of its energy and by a quicker direct prediction, which needn't agree with it. This cell was quenched with the gradient, and the glasses in the method's own check against measurements with the direct forces. The optical permittivity is from r²SCAN in VASP.", "check_against_measurements": {"summary": "This method failed its check, against 20 barriers for holes by photoemission on MoS₂ and WS₂ of one or more layers. A change of insulator was 1.31 eV off (root mean square), where 0.5 was allowed and predicting no change gives 1.28. The values were 1.0 eV off, and the worst, one each of TiO₂ and ZnO, 2.5 eV. Three changes of channel on silica were 0.95 eV off, against 0.57. Six conduction edges by internal photoemission were from 0.4 eV too low to 1.4 eV too high. These figures are from before hydrogen was tethered to the anions in the melt. The channel's gap, which the barrier for electrons subtracts, is unchecked, as are the density, the permittivity and the bonds.", "properties": {}}, "caveats": ["By our own rule, a cell is partly crystallised if its cations' strongest Bragg peak is over half a perfect crystal's. Glassy ones have 0.15 to 0.4 of it, and some lie between.", "The hybrid's gaps of these glasses can miss those of real films by about 2 eV either way. Silica's is 9.9 eV against a measured 8.9 (Afanas'ev and Stesmans, 2000)."], "quench_ps": 15.0, "partly_crystallised": false, "density_g_cm3": 4.226, "optical_permittivity_zz": 4.145, "gap_ev": {"r2scan": 3.668, "hse06": 4.741, "dielectric_dependent_pbe0": 5.401, "dielectric_dependent_pbe0_with_vibrations": 5.168}, "cations": {"Sc": {"anions_around": 5.912, "median_bond_angstrom": 2.111}, "Zn": {"anions_around": 4.2, "median_bond_angstrom": 1.994}}, "largest_force_left_ev_angstrom": 0.03, "structure_from_learned_potential": {"lattice_angstrom": [[11.197, 0.0, 0.0], [0.0, 11.197, 0.0], [0.0, 0.0, 11.197]], "sites_fractional": [["O", 0.7781, 0.9368, 0.3954], ["Sc", 0.4229, 0.1656, 0.1965], ["O", 0.7445, 0.0534, 0.9621], ["O", 0.9671, 0.4626, 0.3926], ["Sc", 0.9577, 0.3415, 0.5452], ["O", 0.2568, 0.43, 0.4051], ["Zn", 0.2698, 0.2666, 0.4702], ["Zn", 0.5148, 0.8247, 0.2862], ["Sc", 0.1202, 0.3902, 0.7712], ["Zn", 0.0756, 0.0896, 0.4469], ["O", 0.2636, 0.9283, 0.9064], ["Sc", 0.5365, 0.4137, 0.2422], ["O", 0.9701, 0.0421, 0.5782], ["Zn", 0.7351, 0.6626, 0.1646], ["O", 0.5828, 0.1202, 0.1196], ["Zn", 0.1714, 0.5921, 0.9397], ["Sc", 0.8864, 0.9341, 0.2524], ["Sc", 0.7882, 0.5636, 0.6755], ["O", 0.0744, 0.7319, 0.9556], ["Zn", 0.3292, 0.9044, 0.0719], ["O", 0.3181, 0.7756, 0.3637], ["O", 0.1468, 0.6516, 0.5091], ["O", 0.5751, 0.9934, 0.7743], ["O", 0.2055, 0.9619, 0.4704], ["O", 0.404, 0.9048, 0.6091], ["Sc", 0.3842, 0.0353, 0.4603], ["O", 0.7139, 0.801, 0.9096], ["O", 0.2099, 0.5689, 0.766], ["Sc", 0.3181, 0.6566, 0.2137], ["O", 0.0915, 0.258, 0.4493], ["O", 0.972, 0.2833, 0.7366], ["Sc", 0.7892, 0.4338, 0.3423], ["O", 0.9081, 0.6297, 0.8017], ["O", 0.29, 0.0876, 0.0903], ["O", 0.434, 0.4449, 0.8463], ["O", 0.3964, 0.1406, 0.8366], ["O", 0.4925, 0.0002, 0.3176], ["Sc", 0.7501, 0.7587, 0.4624], ["Zn", 0.1177, 0.8621, 0.8519], ["O", 0.4403, 0.3329, 0.1107], ["Zn", 0.3285, 0.4012, 0.9987], ["Sc", 0.2629, 0.4998, 0.5681], ["Sc", 0.7362, 0.2306, 0.0805], ["O", 0.7098, 0.3819, 0.1855], ["Sc", 0.9965, 0.6417, 0.4009], ["Sc", 0.5558, 0.1098, 0.917], ["Zn", 0.9141, 0.0177, 0.9985], ["O", 0.0733, 0.2806, 0.1901], ["O", 0.2472, 0.3407, 0.6593], ["O", 0.7953, 0.1123, 0.7241], ["O", 0.0345, 0.0443, 0.2818], ["Sc", 0.6488, 0.092, 0.3198], ["O", 0.1118, 0.5914, 0.246], ["O", 0.1555, 0.0775, 0.7466], ["Sc", 0.2772, 0.7797, 0.5352], ["Sc", 0.5655, 0.2892, 0.507], ["O", 0.0373, 0.1249, 0.9537], ["O", 0.5697, 0.7636, 0.4422], ["O", 0.6797, 0.8301, 0.1862], ["O", 0.9364, 0.922, 0.8338], ["Sc", 0.7474, 0.2929, 0.7542], ["Sc", 0.8892, 0.7639, 0.9295], ["O", 0.6394, 0.2724, 0.9292], ["Sc", 0.5521, 0.7927, 0.6315], ["Sc", 0.55, 0.7527, 0.9843], ["O", 0.0475, 0.4608, 0.9333], ["O", 0.4522, 0.5619, 0.299], ["O", 0.4369, 0.7698, 0.1342], ["O", 0.6473, 0.6372, 0.6037], ["Zn", 0.169, 0.87, 0.3192], ["O", 0.9246, 0.8726, 0.0875], ["Zn", 0.3855, 0.6016, 0.7744], ["O", 0.9977, 0.7999, 0.3124], ["Sc", 0.2295, 0.1134, 0.9091], ["Sc", 0.7411, 0.9471, 0.8017], ["O", 0.6276, 0.441, 0.412], ["Zn", 0.937, 0.2021, 0.2833], ["Zn", 0.1233, 0.9624, 0.6263], ["O", 0.8083, 0.1052, 0.2029], ["O", 0.2092, 0.2974, 0.9234], ["Sc", 0.4115, 0.292, 0.7163], ["O", 0.1492, 0.8068, 0.6873], ["Sc", 0.5853, 0.4446, 0.9407], ["Sc", 0.9793, 0.1078, 0.7614], ["O", 0.3886, 0.6505, 0.5942], ["Sc", 0.0514, 0.6522, 0.6718], ["O", 0.5325, 0.2458, 0.3233], ["Sc", 0.0443, 0.2953, 0.0142], ["O", 0.2951, 0.1475, 0.3324], ["O", 0.5883, 0.276, 0.6895], ["O", 0.7295, 0.4706, 0.8326], ["O", 0.6101, 0.5877, 0.0458], ["Sc", 0.409, 0.9336, 0.7994], ["O", 0.4959, 0.9386, 0.9805], ["O", 0.2875, 0.5577, 0.0578], ["Sc", 0.0459, 0.7288, 0.1385], ["O", 0.8788, 0.6318, 0.0641], ["O", 0.841, 0.2683, 0.4052], ["O", 0.8699, 0.3234, 0.0032], ["O", 0.1979, 0.8191, 0.1565], ["Zn", 0.1709, 0.1238, 0.209], ["O", 0.4442, 0.4277, 0.5656], ["O", 0.8981, 0.6754, 0.5558], ["Sc", 0.7855, 0.0313, 0.5539], ["O", 0.6496, 0.1236, 0.4914], ["O", 0.7957, 0.6301, 0.3313], ["Sc", 0.1163, 0.4177, 0.3062], ["O", 0.4708, 0.7501, 0.8126], ["O", 0.7225, 0.8735, 0.6246], ["O", 0.0511, 0.4759, 0.6262], ["Sc", 0.875, 0.4989, 0.9451], ["O", 0.7956, 0.3994, 0.6103], ["Zn", 0.6526, 0.9582, 0.0821], ["Sc", 0.5166, 0.5726, 0.4737], ["O", 0.4046, 0.186, 0.5517]]}, "structure_after_r2scan": {"lattice_angstrom": [[11.4, -0.098, -0.045], [-0.098, 11.13, 0.104], [-0.045, 0.104, 11.043]], "sites_fractional": [["O", 0.7746, 0.9357, 0.3881], ["Sc", 0.428, 0.1696, 0.1922], ["O", 0.7458, 0.0532, 0.9617], ["O", 0.9666, 0.4637, 0.3938], ["Sc", 0.9638, 0.3408, 0.5509], ["O", 0.2564, 0.4448, 0.3954], ["Zn", 0.2783, 0.2775, 0.4629], ["Zn", 0.499, 0.8196, 0.2859], ["Sc", 0.1276, 0.3914, 0.7734], ["Zn", 0.087, 0.0997, 0.4488], ["O", 0.2656, 0.9266, 0.9054], ["Sc", 0.5496, 0.4265, 0.2296], ["O", 0.9713, 0.0436, 0.5714], ["Zn", 0.7363, 0.6578, 0.1678], ["O", 0.5866, 0.1161, 0.1207], ["Zn", 0.1657, 0.592, 0.9501], ["Sc", 0.8992, 0.943, 0.26], ["Sc", 0.7865, 0.5652, 0.6788], ["O", 0.0686, 0.7319, 0.9593], ["Zn", 0.3269, 0.9045, 0.0739], ["O", 0.3188, 0.7743, 0.3646], ["O", 0.1455, 0.6572, 0.5118], ["O", 0.5743, 0.9928, 0.7738], ["O", 0.2074, 0.9641, 0.4705], ["O", 0.407, 0.9037, 0.6073], ["Sc", 0.3836, 0.0365, 0.4598], ["O", 0.7116, 0.7976, 0.9088], ["O", 0.2087, 0.5719, 0.775], ["Sc", 0.3116, 0.6424, 0.2237], ["O", 0.0998, 0.2688, 0.4495], ["O", 0.9854, 0.2805, 0.7363], ["Sc", 0.7921, 0.4303, 0.3513], ["O", 0.9081, 0.6268, 0.8052], ["O", 0.2921, 0.0914, 0.0882], ["O", 0.4322, 0.4454, 0.8429], ["O", 0.3973, 0.1422, 0.835], ["O", 0.4869, 0.0002, 0.3146], ["Sc", 0.7487, 0.7589, 0.464], ["Zn", 0.1177, 0.8633, 0.8559], ["O", 0.4577, 0.3375, 0.0956], ["Zn", 0.3291, 0.3997, 0.9968], ["Sc", 0.2591, 0.5039, 0.5639], ["Sc", 0.7392, 0.2286, 0.0785], ["O", 0.7235, 0.3789, 0.1879], ["Sc", 0.9951, 0.6436, 0.4063], ["Sc", 0.5525, 0.1069, 0.9166], ["Zn", 0.9127, 0.0154, 0.9972], ["O", 0.0702, 0.2832, 0.1876], ["O", 0.2519, 0.3444, 0.6592], ["O", 0.7986, 0.1143, 0.7192], ["O", 0.0392, 0.0549, 0.2841], ["Sc", 0.6459, 0.0882, 0.3144], ["O", 0.108, 0.5985, 0.2495], ["O", 0.1525, 0.0709, 0.744], ["Sc", 0.2785, 0.7808, 0.5395], ["Sc", 0.5628, 0.2874, 0.5003], ["O", 0.0408, 0.1176, 0.9528], ["O", 0.5698, 0.765, 0.4411], ["O", 0.6479, 0.8088, 0.1642], ["O", 0.9315, 0.9208, 0.8347], ["Sc", 0.7443, 0.292, 0.7563], ["Sc", 0.8826, 0.7615, 0.9307], ["O", 0.6391, 0.269, 0.9265], ["Sc", 0.5552, 0.7964, 0.6309], ["Sc", 0.5488, 0.7484, 0.0016], ["O", 0.0456, 0.4586, 0.9335], ["O", 0.4566, 0.562, 0.2972], ["O", 0.4173, 0.7606, 0.1315], ["O", 0.6477, 0.6397, 0.6045], ["Zn", 0.1733, 0.8711, 0.3221], ["O", 0.9134, 0.8709, 0.0949], ["Zn", 0.3814, 0.6045, 0.7766], ["O", 0.0008, 0.8058, 0.3204], ["Sc", 0.2323, 0.112, 0.9049], ["Sc", 0.7385, 0.9484, 0.8004], ["O", 0.6298, 0.4436, 0.4106], ["Zn", 0.9372, 0.2058, 0.2839], ["Zn", 0.113, 0.9553, 0.6223], ["O", 0.8099, 0.1064, 0.204], ["O", 0.2087, 0.2954, 0.9241], ["Sc", 0.4144, 0.295, 0.7121], ["O", 0.1513, 0.8055, 0.6915], ["Sc", 0.5798, 0.4379, 0.9408], ["Sc", 0.9811, 0.1042, 0.7595], ["O", 0.3862, 0.6471, 0.5938], ["Sc", 0.0516, 0.6515, 0.6779], ["O", 0.5361, 0.2503, 0.3153], ["Sc", 0.043, 0.2893, 0.0087], ["O", 0.2994, 0.1573, 0.3282], ["O", 0.5901, 0.2787, 0.6861], ["O", 0.7278, 0.4706, 0.8364], ["O", 0.5996, 0.5719, 0.0613], ["Sc", 0.4109, 0.9258, 0.8021], ["O", 0.4943, 0.9365, 0.9831], ["O", 0.2757, 0.5433, 0.0705], ["Sc", 0.0431, 0.7367, 0.1427], ["O", 0.8737, 0.6275, 0.0663], ["O", 0.8479, 0.2618, 0.4142], ["O", 0.8701, 0.3124, 0.9897], ["O", 0.1875, 0.8351, 0.1561], ["Zn", 0.1755, 0.1284, 0.2064], ["O", 0.4435, 0.424, 0.5579], ["O", 0.8979, 0.6766, 0.5607], ["Sc", 0.7873, 0.0387, 0.5475], ["O", 0.647, 0.1226, 0.4869], ["O", 0.7967, 0.6317, 0.3351], ["Sc", 0.1114, 0.4206, 0.3045], ["O", 0.4721, 0.7488, 0.8152], ["O", 0.7223, 0.8782, 0.6224], ["O", 0.0606, 0.4777, 0.6247], ["Sc", 0.8755, 0.4943, 0.9466], ["O", 0.8047, 0.4023, 0.613], ["Zn", 0.6577, 0.9556, 0.0807], ["Sc", 0.5176, 0.571, 0.4741], ["O", 0.4055, 0.1876, 0.5487]]}, "run_times": ["r²SCAN and HSE06 on the channel in our DFT code, 2 runs (3 to 12 atoms): 22 to 28 s each on 16 vCPUs (AMD EPYC, Intel Xeon).", "melt and quench of the film with PET-MAD, 16 runs (139 atoms): 829 to 2,137 s each on 4 vCPUs (AMD EPYC, Intel Xeon).", "relaxation of the sheet on the film with PET-MAD and D3, 16 runs (175 atoms): 298 to 746 s each on 4 vCPUs (AMD EPYC, Intel Xeon).", "r²SCAN+rVV10 relaxation of the stack in our DFT code, 16 runs (175 atoms): 51 to 235 s each on 16 vCPUs (AMD EPYC, Intel Xeon).", "melt, quench and vibrations of the glass with PET-MAD, on its energy's gradient, 6 runs (115 atoms): 3,358 to 3,788 s each on 4 vCPUs (AMD EPYC).", "r²SCAN relaxation of the glass in our DFT code, 6 runs (115 atoms): 140 to 652 s each on 16 vCPUs (AMD EPYC, Intel Xeon).", "levels of the glass in our DFT code, once with HSE06 and twice with dielectric-dependent PBE0, 6 runs (115 atoms): 380 to 1,205 s each on 16 vCPUs (AMD EPYC, Intel Xeon)."]}